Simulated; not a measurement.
{"formula": "CaPtO3", "space_group": "Cmcm", "property": "phonon spectrum", "method": {"name": "harmonic phonons by finite displacements in r²SCAN", "program": "The DFT code for the forces and phonopy 4.13 for the interpolation, with our own scripts for the force constants and sums", "known_error": "In our tests of r²SCAN on insulators without moments, the highest optical frequency at Γ, without any longitudinal shift, was typically 1.3% from the measured one (91 crystals) and the entropy at 298 K 1.2% (62), with nine in ten within about 6 and 4%, but one soft polar mode was 30% too low."}, "notes": ["The force constants are from frozen waves at 14 distinct wavevectors, on a superlattice that is at least 12 Å across.", "The LO–TO splitting is from Born charges and ε∞ found by perturbation theory with r²SCAN.", "The optical frequencies at Γ are without the shift of the longitudinal modes.", "The sums over the modes are given whether or not the crystal survives to each temperature, and leave out anharmonicity and thermal expansion.", "An instability between the calculated wavevectors could be missed, as could a weak one to a uniform strain.", "The Debye temperature is that of a Debye spectrum with the same mean frequency, and can lie far from the usual one, which rests on the sound waves.", "The dispersion's lines are in the reciprocal axes of the conventional cell, and run from Γ up to the wave that doubles the primitive cell. A point with * is interpolated, which is least sure for the lowest branches, and can make a real mode imaginary. At ζ = 0 the longitudinal modes have their shift for that direction.", "Wavevectors q are in the reciprocal axes of the conventional cell. After ≡ comes the shortest equivalent one.", "The values leave out spin–orbit coupling.", "The remaining notes are on the crystal's structure and ground state.", "The measured crystal that matches it was made under high pressure, and may be only metastable at normal pressure.", "In our tests on compounds of Rh, Ir, Pd, Pt or Au with oxygen or a halogen, the gap in r²SCAN was typically 30 to 50% narrower than HSE06's, which may itself be too wide."], "values": {"has_imaginary_modes": false, "highest_frequency_cm-1": 694, "optical_frequencies_at_gamma_cm-1": [107, 119, 143, 172, 187, 188, 223, 267, 268, 285, 331, 336, 371, 389, 428, 498, 502, 504, 508, 536, 548, 550, 559, 574, 599, 624, 671], "highest_longitudinal_frequency_at_gamma_cm-1": 694, "frequencies_at_zone_boundary_cm-1": {"q = (0, 0, 1/2)": [58, 58, 70, 70, 136, 136, 166, 166, 239, 239, 253, 253, 297, 297, 353, 353, 422, 422, 500, 500, 523, 523, 547, 547, 549, 549, 569, 569, 678, 678], "q = (1, 0, 0) ≡ (0, 1, 0)": [73, 79, 116, 120, 123, 137, 149, 154, 166, 236, 271, 273, 286, 330, 332, 370, 388, 436, 529, 529, 532, 537, 537, 544, 546, 553, 580, 624, 634, 671], "q = (1, 0, 1/2) ≡ (0, 1, 1/2)": [93, 93, 106, 106, 129, 129, 158, 158, 203, 203, 265, 265, 299, 299, 353, 353, 422, 422, 516, 516, 529, 529, 535, 535, 548, 548, 595, 595, 671, 671], "q = (1/2, 1/2, 0)": [134, 157, 168, 177, 178, 187, 190, 215, 261, 271, 286, 300, 311, 328, 373, 396, 428, 451, 480, 490, 494, 494, 503, 541, 555, 571, 582, 584, 624, 669], "q = (1/2, 1/2, 1/2)": [164, 164, 170, 170, 172, 172, 196, 196, 264, 264, 286, 286, 323, 323, 402, 402, 433, 433, 484, 484, 497, 497, 519, 519, 549, 549, 577, 577, 664, 664]}, "dispersion_cm-1": {"(ζ, 0, 0)": {"ζ = 0": [0, 0, 0, 107, 119, 143, 180, 187, 188, 223, 267, 268, 285, 331, 336, 379, 389, 428, 498, 504, 508, 536, 548, 550, 559, 573, 599, 624, 649, 671], "ζ = 1/2": [134, 157, 170, 172, 180, 188, 190, 214, 260, 271, 286, 300, 311, 330, 373, 396, 426, 455, 478, 490, 492, 503, 512, 533, 543, 574, 584, 586, 624, 669], "ζ = 1": [73, 79, 116, 120, 123, 137, 149, 154, 166, 236, 271, 273, 286, 330, 332, 370, 388, 436, 529, 529, 532, 537, 537, 544, 546, 553, 580, 624, 634, 671]}, "(0, ζ, 0)": {"ζ = 0": [0, 0, 0, 107, 119, 143, 172, 187, 193, 223, 267, 285, 329, 331, 336, 371, 389, 431, 498, 502, 504, 508, 548, 550, 559, 571, 573, 624, 641, 671], "ζ = 1/2": [47, 53, 84, 114, 121, 143, 162, 168, 171, 250, 251, 282, 306, 330, 333, 370, 388, 433, 510, 513, 518, 529, 544, 546, 556, 562, 577, 624, 638, 671], "ζ = 1": [73, 79, 116, 120, 123, 137, 149, 154, 166, 236, 271, 273, 286, 330, 332, 370, 388, 436, 529, 529, 532, 537, 537, 544, 546, 553, 580, 624, 634, 671]}, "(0, 0, ζ)": {"ζ = 0": [0, 0, 0, 107, 120, 143, 172, 188, 211, 223, 267, 268, 285, 331, 336, 371, 407, 428, 498, 502, 504, 512, 536, 548, 550, 559, 573, 599, 671, 694], "ζ = 1/4*": [28, 34, 71, 88, 106, 155, 171, 175, 219, 233, 259, 266, 286, 319, 338, 366, 415, 427, 499, 501, 511, 521, 532, 548, 550, 560, 572, 584, 673, 689], "ζ = 1/2": [58, 58, 70, 70, 136, 136, 166, 166, 239, 239, 253, 253, 297, 297, 353, 353, 422, 422, 500, 500, 523, 523, 547, 547, 549, 549, 569, 569, 678, 678]}}, "density_of_states": {"bin_width_cm-1": 40, "percent_of_modes": [0, 2, 5, 7, 11, 6, 6, 7, 4, 5, 6, 4, 10, 10, 10, 3, 5, 0]}, "mean_frequency_cm-1": 371, "mean_frequency_by_element_cm-1": {"Ca": 231, "Pt": 197, "O": 475}, "debye_temperature_of_the_mean_frequency_K": 711, "widest_gap_cm-1": 0, "zero_point_energy_meV_per_atom": 68.9, "vibrational_free_energy_meV_per_atom": {"50 K": 69, "100 K": 68, "200 K": 60, "298 K": 45, "600 K": -35, "1000 K": -197}, "vibrational_entropy_J_per_K_mol_atoms": {"50 K": 0.8, "100 K": 3.7, "200 K": 11.0, "298 K": 17.7, "600 K": 32.6, "1000 K": 44.7}, "isochoric_heat_capacity_J_per_K_mol_atoms": {"50 K": 2.1, "100 K": 6.8, "200 K": 14.5, "298 K": 18.8, "600 K": 23.1, "1000 K": 24.2}, "isochoric_specific_heat_at_298_K_J_per_g_K": 0.332, "mean_on_site_force_constant_N_per_m": {"Ca": 140, "Pt": 635, "O": 229}, "rms_displacement_along_one_axis_at_298_K_Å": {"Ca": 0.073, "Pt": 0.05, "O": 0.07}, "rms_displacement_along_one_axis_at_0_K_Å": {"Ca": 0.045, "Pt": 0.024, "O": 0.051}, "rms_displacement_by_axis_at_298_K_Å": {"Ca": {"a": 0.067, "b": 0.073, "c": 0.079}, "Pt": {"a": 0.046, "b": 0.053, "c": 0.051}, "O": {"a": 0.07, "b": 0.069, "c": 0.072}}}, "structure": {"cell": {"a": 3.142, "b": 9.892, "c": 7.35}, "sites": [["Ca", "4c", 0, 0.2496, 0.25], ["Pt", "4a", 0, 0, 0], ["O", "4c", 0, 0.9168, 0.25], ["O", "8f", 0, 0.372, 0.5473]], "relaxed_in": "r²SCAN", "starting_structure": "a measured one from the Crystallography Open Database"}, "ground_state": {"method": "r²SCAN", "program": "dft", "energy_above_hull_meV_per_atom": 0, "magnetic_order": "none"}, "notes_on_the_results": {"notes": ["The zone's boundary is listed only where a wave doubles the cell. The softest mode there has 69% of its kinetic energy on Pt, 17% on O and 14% on Ca, and moves the atoms mostly along a.", "The spectrum has no gap wider than 6 cm⁻¹."]}, "run_times": {"this_property": ["r²SCAN single point (10 atoms, 384 k-points): 17 s on 4 vCPUs (AMD EPYC).", "r²SCAN single point, 101 runs: from 7 s (10 atoms, 384 k-points) to 1.8 min (40 atoms, 96 k-points) on 16 vCPUs, summing to 64 min.", "r²SCAN DFPT permittivity and Born charges with their ground state (10 atoms, 144 k-points, further k-points of its own for the field's response): 13 s on 16 vCPUs (AMD EPYC).", "phonopy, phonon spectrum and thermal properties from given force constants (10 atoms): 4 s on 4 vCPUs (AMD EPYC).", "phonopy, phonon density of states from given force constants (10 atoms): 3 s on 4 vCPUs (AMD EPYC).", "phonopy, phonon dispersion from given force constants (10 atoms): 2 s on 4 vCPUs (AMD EPYC).", "Together these used 17 vCPU-hours."]}}